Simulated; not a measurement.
{"material": "amorphous Si₅₇H₄₃ at 1.769 g/cm³", "family": "covalent amorphous films", "design": {"base": "Si", "second": "H", "second_percent": 43, "third": null, "third_percent": 0, "fourth": null, "fourth_percent": 0, "packing": 85}, "nominal_atomic_percent": {"H": 43.0, "Si": 57.0}, "method": "One cell of this glass, which learned potentials quenched from the melt and DFT then relaxed. One cell's values scatter about the glass's. Springs hindered gas molecules from forming while it was hot, and where there is Si they also hinder any O from bonding to C or H. The density is an input. So fast a quench leaves far more dangling bonds than a real film has, and the composition may really crystallise or unmix. VASP then calculated the cells in r²SCAN+rVV10 at one k-point, without spin. A cell counts as relaxed if no force is over 0.15 eV/Å. A learned potential proposes how the ions follow a strain or a field, and directions in which it slides are pinned. That can leave one cell's modulus a fifth too high. The moduli are Voigt's averages, an upper bound. Neighbours are counted within 0.4 Å of the sum of their covalent radii but not across four-membered rings, and their means are over the atoms other than hydrogen. The mean bond length averages each kind of bond's median, and leaves out bonds to hydrogen. The formation energy is from the elements' crystals and molecules, whose runs had their own cutoff and k-meshes, with no correction. The electrons' responses are plain r²SCAN's. The spectrum is of independent electrons on a finer mesh, with the empty bands raised by HSE06's shift. The index is at 633 nm, from ε∞ in a finite field, with that spectrum's dispersion. A defect's absorption can pull a cell's index below √ε∞.", "check_against_measurements": {"summary": "Against measurements on deposited films, at their measured densities, this method's mean error, and its root-mean-square error in a change, were: Young's modulus 15% high and 31% (9 cases, and 4 with no value); index 31% high and 76% (10 cases, and 7 with no value); dielectric constant κ 4% low and 23% (13 cases, and 1 with no value). Over amorphous materials of all sorts, they were 1% high and 2% for 50 bond lengths, and 1% high and 13% for 53 coordination numbers. The index did no better than predicting no change. No formation energy or thermal conductivity was compared.", "properties": {"Young's modulus": {"bar": "missed, with an error in a change of 31%, against a bar of 22% and 143% for predicting no change", "least_change_taken_as_resolved": "37%"}, "dielectric constant κ": {"bar": "missed, with an error in a change of 23%, against a bar of 15% and 40% for predicting no change", "least_change_taken_as_resolved": "27%"}, "mean bond length": {"bar": "missed, with an error in a change of 2.7% among films, against a bar of 2% and 22% for predicting no change", "least_change_taken_as_resolved": "4%"}, "mean coordination number": {"bar": "missed, with an error in a change of 13% (15% among films), against a bar of 10% and 69% for predicting no change", "least_change_taken_as_resolved": "17%"}}, "failed": {"refractive index": "an error in a change of 76%, against a bar of 3.5% and 18% for predicting no change"}}, "atoms_in_the_cell": {"H": 62, "Si": 82}, "density_g_per_cm3": 1.769, "youngs_modulus_gpa": 41.821, "mean_coordination": 4.0, "mean_bond_length_angstrom": 2.336, "formation_energy_ev_per_atom": 0.143, "pressure_gpa": 1.266, "static_dielectric_constant": 7.793, "refractive_index": 2.863, "bulk_modulus_gpa": 30.955, "shear_modulus_gpa": 16.402, "electronic_dielectric_constant": 6.79, "hse06_gap_between_levels_at_gamma_ev": 2.153, "failures": [], "structure_from_the_learned_potential": {"cubic_cell_side_angstrom": 13.046, "positions_angstrom": {"H": [[3.232, 8.932, 2.994], [5.185, 7.117, 11.21], [11.787, 9.953, 4.218], [9.36, 3.852, 11.513], [5.038, 8.122, 3.553], [0.871, 9.907, 7.183], [7.409, 4.914, 10.816], [9.273, 3.879, 6.931], [0.088, 9.882, 2.77], [5.15, 0.103, 0.558], [9.608, 7.118, 12.346], [2.522, 12.802, 3.0], [2.222, 0.338, 0.441], [10.832, 5.973, 2.83], [0.416, 9.35, 0.456], [0.744, 12.007, 6.031], [3.82, 4.32, 1.446], [11.161, 10.788, 1.733], [10.716, 5.28, 0.369], [0.934, 8.554, 11.44], [0.482, 12.596, 3.309], [6.242, 9.727, 11.062], [6.71, 7.744, 10.711], [9.978, 9.422, 0.176], [2.511, 8.806, 8.302], [0.574, 11.627, 1.159], [0.27, 5.337, 2.2], [0.053, 5.09, 5.463], [11.648, 8.839, 11.568], [2.466, 0.882, 7.233], [12.918, 2.715, 0.461], [7.825, 8.65, 12.976], [2.614, 10.706, 5.575], [6.179, 8.628, 1.616], [2.925, 9.447, 12.088], [5.493, 3.504, 3.365], [12.328, 8.617, 6.094], [5.38, 6.342, 1.976], [11.716, 7.434, 0.429], [2.044, 7.717, 6.332], [1.16, 11.479, 11.927], [2.162, 1.219, 4.899], [0.138, 2.763, 3.949], [10.233, 9.338, 9.378], [10.716, 3.059, 0.242], [5.546, 5.219, 0.003], [2.13, 7.06, 12.696], [7.327, 6.585, 0.968], [7.834, 4.139, 1.671], [1.035, 7.191, 8.707], [0.068, 7.276, 3.63], [4.354, 1.772, 2.027], [10.126, 2.977, 2.23], [3.662, 9.959, 10.009], [9.825, 6.577, 9.593], [6.482, 3.038, 0.068], [4.543, 8.064, 0.073], [2.953, 4.358, 3.869], [7.777, 12.904, 12.166], [1.581, 3.615, 5.991], [10.303, 8.241, 2.585], [1.322, 7.405, 1.608]], "Si": [[5.148, 6.672, 6.812], [11.921, 2.142, 10.473], [8.996, 10.231, 7.16], [0.282, 11.265, 7.23], [8.052, 2.106, 4.354], [2.807, 0.158, 10.198], [4.988, 6.653, 3.365], [12.671, 7.54, 9.043], [4.194, 4.622, 0.042], [5.162, 0.522, 1.992], [8.554, 6.908, 4.769], [2.857, 6.481, 6.151], [10.739, 3.972, 7.236], [0.749, 3.88, 8.92], [0.128, 1.619, 8.601], [0.852, 10.234, 1.559], [9.547, 10.408, 12.205], [8.66, 6.497, 8.661], [10.266, 5.429, 4.093], [9.5, 2.75, 12.507], [8.898, 8.475, 3.015], [3.112, 10.044, 2.02], [0.966, 4.658, 11.12], [6.211, 3.53, 4.672], [5.746, 1.499, 10.748], [7.393, 1.103, 2.392], [2.881, 5.849, 3.911], [8.819, 10.726, 3.634], [4.136, 2.599, 11.976], [9.311, 7.845, 6.821], [6.474, 1.118, 7.451], [5.19, 5.338, 8.723], [6.428, 5.875, 5.01], [3.958, 3.59, 7.897], [10.151, 0.429, 7.221], [8.975, 9.708, 10.108], [0.981, 6.521, 2.74], [12.825, 9.147, 10.712], [4.946, 12.361, 10.484], [10.93, 6.512, 12.625], [5.701, 10.742, 12.011], [2.011, 4.514, 7.098], [5.616, 10.742, 6.538], [11.467, 4.152, 9.408], [11.774, 1.959, 6.737], [12.088, 5.937, 10.683], [7.696, 11.601, 12.909], [7.663, 11.255, 5.544], [3.702, 2.238, 9.706], [7.406, 2.238, 9.255], [3.158, 0.789, 5.916], [0.457, 2.631, 12.137], [4.918, 2.307, 6.232], [10.994, 11.179, 4.514], [11.628, 7.601, 6.924], [9.106, 0.602, 9.29], [12.082, 12.935, 3.401], [10.056, 3.123, 3.71], [0.884, 12.516, 9.096], [3.779, 12.001, 3.077], [11.145, 12.114, 12.186], [0.006, 11.456, 10.983], [3.74, 8.769, 9.124], [7.475, 8.036, 1.226], [8.606, 12.253, 1.896], [2.69, 5.93, 11.91], [10.95, 12.246, 1.462], [7.33, 8.2, 9.45], [7.346, 4.636, 9.351], [8.14, 11.526, 8.989], [11.002, 11.358, 6.829], [8.161, 0.467, 5.994], [3.772, 11.621, 5.384], [5.96, 12.083, 8.409], [7.692, 2.87, 0.898], [4.093, 6.756, 10.277], [5.636, 8.74, 7.783], [2.314, 1.182, 12.254], [4.054, 9.46, 0.003], [11.744, 5.556, 5.87], [11.992, 1.988, 4.406], [10.18, 0.915, 11.263]]}}, "structure_relaxed_by_dft": {"cubic_cell_side_angstrom": 13.046, "positions_angstrom": {"H": [[3.234, 8.888, 2.976], [5.155, 7.151, 11.157], [11.78, 9.972, 4.186], [9.316, 3.822, 11.504], [5.038, 8.14, 3.656], [0.866, 9.9, 7.124], [7.409, 4.935, 10.832], [9.271, 3.873, 6.896], [0.116, 9.885, 2.804], [5.155, 0.111, 0.584], [9.566, 7.137, 12.362], [2.518, 12.768, 3.0], [2.225, 0.382, 0.448], [10.824, 5.968, 2.806], [0.398, 9.294, 0.486], [0.739, 12.058, 6.026], [3.815, 4.364, 1.459], [11.144, 10.799, 1.762], [10.662, 5.259, 0.357], [0.976, 8.532, 11.409], [0.465, 12.563, 3.301], [6.233, 9.725, 11.045], [6.709, 7.773, 10.743], [10.004, 9.423, 0.211], [2.501, 8.824, 8.232], [0.571, 11.601, 1.135], [0.294, 5.271, 2.229], [0.047, 5.11, 5.458], [11.674, 8.849, 11.59], [2.505, 0.852, 7.255], [12.892, 2.747, 0.433], [7.86, 8.617, 12.949], [2.604, 10.681, 5.564], [6.204, 8.641, 1.597], [2.936, 9.445, 12.065], [5.538, 3.503, 3.326], [12.308, 8.65, 6.098], [5.394, 6.397, 1.998], [11.703, 7.414, 0.448], [2.055, 7.732, 6.301], [1.186, 11.514, 11.947], [2.149, 1.193, 4.911], [0.147, 2.788, 3.895], [10.257, 9.358, 9.369], [10.689, 3.044, 0.248], [5.534, 5.296, 13.044], [2.121, 7.115, 12.672], [7.318, 6.547, 0.954], [7.889, 4.121, 1.768], [1.018, 7.149, 8.722], [0.095, 7.237, 3.646], [4.347, 1.763, 2.104], [10.133, 2.965, 2.226], [3.63, 9.941, 10.008], [9.813, 6.572, 9.603], [6.427, 3.101, 0.172], [4.57, 8.037, 0.057], [3.031, 4.322, 3.928], [7.797, 12.901, 12.108], [1.54, 3.629, 5.999], [10.327, 8.237, 2.604], [1.367, 7.342, 1.613]], "Si": [[5.159, 6.671, 6.824], [11.907, 2.125, 10.457], [9.0, 10.237, 7.15], [0.285, 11.263, 7.206], [8.074, 2.102, 4.374], [2.801, 0.164, 10.194], [4.999, 6.675, 3.394], [12.662, 7.547, 9.052], [4.186, 4.673, 0.048], [5.156, 0.51, 2.027], [8.551, 6.906, 4.767], [2.859, 6.483, 6.17], [10.734, 3.98, 7.231], [0.735, 3.886, 8.925], [0.152, 1.616, 8.6], [0.854, 10.211, 1.562], [9.562, 10.392, 12.22], [8.643, 6.498, 8.675], [10.268, 5.43, 4.079], [9.462, 2.735, 12.517], [8.903, 8.461, 2.995], [3.122, 10.01, 2.008], [0.936, 4.696, 11.116], [6.22, 3.516, 4.658], [5.741, 1.524, 10.759], [7.393, 1.093, 2.414], [2.916, 5.813, 3.938], [8.804, 10.724, 3.604], [4.114, 2.664, 11.943], [9.293, 7.835, 6.831], [6.486, 1.121, 7.445], [5.175, 5.317, 8.719], [6.438, 5.856, 5.023], [3.955, 3.563, 7.875], [10.184, 0.445, 7.221], [9.0, 9.717, 10.113], [1.005, 6.469, 2.755], [12.848, 9.151, 10.722], [4.94, 12.375, 10.487], [10.887, 6.512, 12.638], [5.703, 10.742, 12.0], [2.003, 4.518, 7.106], [5.619, 10.745, 6.552], [11.444, 4.147, 9.404], [11.805, 1.973, 6.727], [12.034, 5.947, 10.684], [7.7, 11.604, 12.868], [7.666, 11.25, 5.528], [3.689, 2.25, 9.7], [7.398, 2.249, 9.244], [3.165, 0.762, 5.915], [0.446, 2.653, 12.111], [4.929, 2.289, 6.205], [10.978, 11.193, 4.501], [11.62, 7.624, 6.93], [9.121, 0.617, 9.28], [12.074, 12.947, 3.392], [10.072, 3.122, 3.707], [0.881, 12.5, 9.088], [3.781, 11.966, 3.077], [11.158, 12.108, 12.177], [0.033, 11.46, 10.996], [3.702, 8.765, 9.099], [7.483, 8.002, 1.197], [8.605, 12.256, 1.863], [2.665, 5.959, 11.911], [10.952, 12.261, 1.449], [7.335, 8.217, 9.481], [7.332, 4.649, 9.363], [8.151, 11.535, 8.993], [11.007, 11.358, 6.818], [8.183, 0.462, 6.003], [3.771, 11.592, 5.379], [5.964, 12.098, 8.42], [7.67, 2.887, 0.943], [4.054, 6.747, 10.247], [5.644, 8.742, 7.801], [2.309, 1.208, 12.242], [4.069, 9.434, 13.029], [11.74, 5.577, 5.864], [12.021, 2.007, 4.398], [10.162, 0.91, 11.276]]}}, "run_times": ["melt and quenches on learned NEPs in LAMMPS, and an anneal on PET-MAD-S 1.6, 6 runs (144 to 145 atoms): 3,281 to 8,587 s each on 4 vCPUs (AMD EPYC, Intel Xeon).", "r²SCAN+rVV10 relaxation in VASP, 6 runs (144 to 145 atoms): 271 to 1,082 s each on 16 vCPUs (AMD EPYC, Intel Xeon).", "r²SCAN response to a field in VASP, 3 runs (144 atoms): 490 to 1,138 s each on 16 vCPUs (AMD EPYC, Intel Xeon).", "r²SCAN response to a field in VASP (again, by damped steps, as the Born charges had missed their sum rule) (144 atoms): 2,029 s on 16 vCPUs (AMD EPYC).", "r²SCAN+rVV10 force constants in VASP, 3 runs (144 atoms): 538 to 774 s each on 16 vCPUs (AMD EPYC).", "r²SCAN+rVV10 elastic constants in VASP, 6 runs (144 to 145 atoms): 697 to 1,214 s each on 16 vCPUs (AMD EPYC, Intel Xeon).", "HSE06 levels in VASP, 4 runs (144 atoms): 65 to 124 s each on 16 vCPUs (AMD EPYC, Intel Xeon).", "r²SCAN optical spectrum in VASP, 4 runs (144 atoms): 289 to 377 s each on 16 vCPUs (AMD EPYC, Intel Xeon).", "r²SCAN response to a field in VASP, with no result: 76 s on 16 vCPUs (AMD EPYC)."]}